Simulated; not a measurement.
{"formula": "Y3Al5O12", "space_group": "Ia-3d", "property": "a dopant's or impurity's charge states, levels and formation energy", "of": {"defect": "interstitial C"}, "series": ["Guests between the atoms in Y3Al5O12 (Ia-3d)", "C between the atoms in different crystals"], "results": {"r²SCAN": {"method": {"name": "r²SCAN supercell at one k-point, searched from several starting structures in PBEsol, corrected for its size, and set against HSE06's band edges, with the energies of the states that are stable or nearly so from a larger supercell of 160 atoms", "program": "VASP 6.6.1 for the supercells and the alignment of the band edges, and our DFT code for the host's permittivities, gap in HSE06 and competing phases, with our own scripts for the search, the relaxations and the size correction", "known_error": "As it's run here, against 10 measured levels of interstitials (all in Si or Ge), this method was 0.08 eV off on average, or 7% of the gap (18% at worst), where guessing mid-gap is 27% off. Any that it didn't find in the gap (2) count as at its edge. That passed our mark. The tests of the method as it's run here weren't blind: the calculation, and our rules for which values count, were refined after results on those cases had been seen, though nothing was fitted to them. Formation energies were checked only for 8 interstitial 3d metals in Si, and were 0.43 eV (16%) from measured ones on average, and mostly too low.", "formation_energies": "They are VASP's, all lowered by 0.14 eV, which is our DFT code's difference from it on single points at a charge of +2, each with its own elements. That is because VASP's PAW files here are lighter. At a charge of +4 the shifted energy still lies about 0.19 eV above our DFT code's."}, "values": {"host_band_gap_in_HSE06_eV": 6.25, "stable_charges": [4, 2, 1, 0, -1, -2], "transition_levels": [{"charges": "+4/+2", "above_valence_band_eV": 2.66, "below_conduction_band_eV": 3.59}, {"charges": "+2/+1", "above_valence_band_eV": 3.39, "below_conduction_band_eV": 2.87}, {"charges": "+1/0", "above_valence_band_eV": 3.95, "below_conduction_band_eV": 2.31}, {"charges": "0/-1", "above_valence_band_eV": 4.18, "below_conduction_band_eV": 2.08}, {"charges": "-1/-2", "above_valence_band_eV": 4.84, "below_conduction_band_eV": 1.41}], "formation_energy_with_fermi_level_at_valence_band_top_eV": {"+4": -5.44, "+3": -2.56, "+2": -0.11, "+1": 3.28, "0": 7.22, "-1": 11.4, "-2": 16.24}, "formation_energy_with_fermi_level_in_mid_gap_eV": 6.14, "growth_for_these_energies": {"favours_the_defect": "most", "chemical_potentials_from_elements_at_0_K_eV": {"C": 0.0}, "in_equilibrium_with": ["elemental C"]}, "unpaired_electrons": {"+4": 0, "+2": 0, "+1": 1, "0": null, "-1": 1, "-2": 0}, "capture_of_a_carrier": {"charge_before": 4, "captures": "electron", "zero_phonon_line_eV": 3.38, "relaxation_energy_eV": 1.83, "mean_phonon_energy_meV": null, "huang_rhys_factor": null, "classical_barrier_to_nonradiative_capture_eV": 0.33, "emission_peak_if_radiative_eV": 1.55, "emission_width_at_300_K_eV": null}}, "bader_charges": {"method": "Bader's partition of r²SCAN's density in our DFT code, on VASP's structures and spins, in units of e. They are usually much smaller than formal charges.", "by_the_cell's_charge": {"+4": {"guest": 2.34, "nearest_neighbours": [{"element": "O", "count": 3, "mean_charge": -1.39, "in_the_perfect_crystal": -1.64}]}, "+2": {"guest": 1.11, "nearest_neighbours": [{"element": "O", "count": 2, "mean_charge": -1.42, "in_the_perfect_crystal": -1.64}]}, "+1": {"guest": 0.37, "nearest_neighbours": [{"element": "O", "count": 2, "mean_charge": -1.43, "in_the_perfect_crystal": -1.64}]}, "0": {"guest": -0.31, "nearest_neighbours": [{"element": "O", "count": 1, "mean_charge": -1.34, "in_the_perfect_crystal": -1.64}]}, "−1": {"guest": -0.98, "nearest_neighbours": [{"element": "O", "count": 1, "mean_charge": -1.36, "in_the_perfect_crystal": -1.64}]}, "−2": {"guest": -1.53, "nearest_neighbours": [{"element": "O", "count": 1, "mean_charge": -1.38, "in_the_perfect_crystal": -1.64}]}}}, "second_code": {"method": "Our DFT code repeated the stable states in r²SCAN as single points on VASP's structures and spins, with its own PAW files and its own energies of the elements. It then searched each for a lower electronic state, with the spin free and the atoms held. The structures, the band edges, any change in a larger supercell and any hydrogen-like estimate are taken from the first calculation, so those aren't checked.", "levels_above_valence_band": {"(+4/+2)": {"VASP_eV": 2.66, "dft_eV": 2.76, "difference_as_percent_of_the_gap": 1.5}, "(+2/+1)": {"VASP_eV": 3.39, "dft_eV": 3.46, "difference_as_percent_of_the_gap": 1.1}, "(+1/0)": {"VASP_eV": 3.95, "dft_eV": 3.96, "difference_as_percent_of_the_gap": 0.3}, "(0/−1)": {"VASP_eV": 4.18, "dft_eV": 4.23, "difference_as_percent_of_the_gap": 0.8}, "(−1/−2)": {"VASP_eV": 4.84, "dft_eV": 4.83, "difference_as_percent_of_the_gap": -0.2}}, "formation_energy_from_the_elements_in_mid_gap": {"VASP_eV": 6.28, "dft_eV": 6.14, "difference_as_percent": -2.2}, "search_by_charge": {"+4": "It found no state more than 0.05 eV lower.", "+2": "It found no state more than 0.05 eV lower.", "+1": "It found no state more than 0.05 eV lower.", "0": "It found no state more than 0.05 eV lower.", "−1": "It found no state more than 0.05 eV lower.", "−2": "It found no state more than 0.05 eV lower."}}, "g0w0": {"method": "Our DFT code ran G₀W₀ from r²SCAN, without spin–orbit coupling, on the host's own cell, with a k-mesh of 2×2×2, and on the defect's closed shells, with the supercell's 80 sites and one k-point. A closed shell's quasiparticle gives the level with the atoms held, and our own code corrects that for the cell's size, taking its charge as a point. VASP's energy of the relaxation that follows is added where an electron leaves, and subtracted where one arrives. A level that takes several electrons at once is the mean of its steps. These levels weren't converged in the cell's size or checked against measurements, and a d or f level can depend strongly on the functional from which G₀W₀ starts.", "host's_gap_eV": 7.38, "levels": {"(+4/+2)": {"r²SCAN's_level_as_percent_of_HSE06's_gap": 43, "G₀W₀'s_level_above_its_valence_band_eV": 3.16, "as_percent_of_its_gap": 43, "steps": [{"from_charge": 4, "to_charge": 3, "G₀W₀'s_level_with_the_atoms_held_eV": 5.41, "r²SCAN's_relaxation_energy_eV": 1.83, "change_in_a_larger_supercell_eV": 0.03}, {"from_charge": 2, "to_charge": 3, "G₀W₀'s_level_with_the_atoms_held_eV": 0.51, "r²SCAN's_relaxation_energy_eV": 2.16, "change_in_a_larger_supercell_eV": 0.04}]}, "(+2/+1)": {"r²SCAN's_level_as_percent_of_HSE06's_gap": 54, "G₀W₀'s_level_above_its_valence_band_eV": 4.11, "as_percent_of_its_gap": 56, "steps": [{"from_charge": 2, "to_charge": 1, "G₀W₀'s_level_with_the_atoms_held_eV": 6.29, "r²SCAN's_relaxation_energy_eV": 2.2, "change_in_a_larger_supercell_eV": 0.02}]}, "(−1/−2)": {"r²SCAN's_level_as_percent_of_HSE06's_gap": 77, "G₀W₀'s_level_above_its_valence_band_eV": 5.36, "as_percent_of_its_gap": 73, "steps": [{"from_charge": -2, "to_charge": -1, "G₀W₀'s_level_with_the_atoms_held_eV": 3.93, "r²SCAN's_relaxation_energy_eV": 1.42, "change_in_a_larger_supercell_eV": 0.01}]}}}}, "HSE06": {"method": {"name": "HSE06 supercell at one k-point, with the atoms relaxed from where r²SCAN left them after a search in PBEsol, and corrected for its size, with r²SCAN's changes of energy in a larger supercell of 160 atoms", "program": "Our DFT code, after the semilocal runs in VASP 6.6.1, with our own scripts for the search, the relaxations and the size correction", "known_error": "As it's run here, against 9 measured levels of interstitials (all in Si or Ge), this method was 0.13 eV off on average, or 12% of the gap (28% at worst), where guessing mid-gap is 26% off. Any that it didn't find in the gap (2) count as at its edge. That missed our pass mark, since it lacked over a fifth of the levels. It gave no value for 1 more. The tests of the method as it's run here weren't blind: the calculation, and our rules for which values count, were refined after results on those cases had been seen, though nothing was fitted to them."}, "values": {"host_band_gap_eV": 6.28, "stable_charges": [4, 2, 1, 0, -1, -2], "transition_levels": [{"charges": "+4/+2", "above_valence_band_eV": 2.84, "below_conduction_band_eV": 3.45}, {"charges": "+2/+1", "above_valence_band_eV": 3.54, "below_conduction_band_eV": 2.75}, {"charges": "+1/0", "above_valence_band_eV": 4.03, "below_conduction_band_eV": 2.25}, {"charges": "0/-1", "above_valence_band_eV": 4.28, "below_conduction_band_eV": 2.01}, {"charges": "-1/-2", "above_valence_band_eV": 4.78, "below_conduction_band_eV": 1.5}]}}, "DD-RSH-CAM": {"method": {"name": "DD-RSH-CAM supercell at one k-point, with the atoms relaxed from where r²SCAN left them after a search in PBEsol, and corrected for its size, with r²SCAN's changes of energy in a larger supercell of 160 atoms", "program": "Our DFT code, after the semilocal runs in VASP 6.6.1, with our own scripts for the search, the relaxations and the size correction", "known_error": "As it's run here, against 9 measured levels of interstitials (all in Si or Ge), this method was 0.23 eV off on average, or 20% of the gap (54% at worst), and mostly too high, where guessing mid-gap is 26% off. Any that it didn't find in the gap (2) count as at its edge. That missed our pass mark, since it lacked over a fifth of the levels. It gave no value for 1 more. The tests of the method as it's run here weren't blind: the calculation, and our rules for which values count, were refined after results on those cases had been seen, though nothing was fitted to them."}, "values": {"host_band_gap_eV": 8.08, "stable_charges": [4, 2, 1, 0, -1, -2], "transition_levels": [{"charges": "+4/+2", "above_valence_band_eV": 4.16, "below_conduction_band_eV": 3.92}, {"charges": "+2/+1", "above_valence_band_eV": 4.74, "below_conduction_band_eV": 3.34}, {"charges": "+1/0", "above_valence_band_eV": 5.32, "below_conduction_band_eV": 2.76}, {"charges": "0/-1", "above_valence_band_eV": 5.6, "below_conduction_band_eV": 2.48}, {"charges": "-1/-2", "above_valence_band_eV": 6.08, "below_conduction_band_eV": 2.0}]}}}, "formation_energy_from_the_elements_in_mid_gap": {"about": "The guest comes from its element at 0 K, and any atom that it replaces returns to its own, so no compound limits their chemical potentials. The Fermi level is in the middle of HSE06's gap, and each method has its own lowest charge there. The elements have r²SCAN's structures and magnetic orders in each method, but for weak moments and moves worth under 0.05 eV, and any change that r²SCAN found in a larger supercell is added in each. Unless it's noted otherwise, the r²SCAN and rev-vdW-DF2 values are VASP's, shifted by our DFT code's difference from it on single points in r²SCAN. The HSE06 value comes from the same code and supercells as its levels, with no dispersion forces. The rev-vdW-DF2 value comes from single points in VASP on r²SCAN's structures and spins, at each charge within 0.5 eV of the lowest in r²SCAN. HSE06's and rev-vdW-DF2's formation energies haven't been checked against measurements.", "r²SCAN": {"program": "VASP, shifted towards our DFT code", "charge": 2, "energy_eV": 6.14}, "HSE06": {"program": "our DFT code", "charge": 2, "energy_eV": 5.98, "by_charge_with_fermi_level_at_valence_band_top_eV": {"+4": -5.98, "+2": -0.31, "+1": 3.23, "0": 7.26, "−1": 11.54, "−2": 16.32}}, "rev-vdW-DF2": {"program": "VASP, shifted towards our DFT code", "charge": 2, "energy_eV": 5.97}, "agreement": {"on_the_sign": "they agree", "spread_eV": 0.17, "spread_as_percent_of_the_mean_size": 3}}, "explaining_quantities": {"about": "These are for the first supercell, and the charges that came out stable, except those whose energy is only an estimate. Each functional relaxes from the last one's structure, and stops once it's predicted to gain under 8 meV more (16 in r²SCAN, after its first step), so distances may be a few hundredths of an Å off its own minimum, or still the last one's. One k-point can split bonds that should be equal, by as much as 6% for a soft centre in a narrow gap, and so a splitting of that size doesn't show a real distortion. A guest's move off its site may be false too. Orbitals are Kohn–Sham ones at the supercell's one k-point, which misses the band edges, and count from that functional's own valence-band top with no correction for the cell's charge, so they aren't transition levels. The nearest atoms needn't all be bonded.", "host_band_edges_on_r²SCAN's_structure_with_the_mean_potentials_aligned": {"r²SCAN": {"valence_band_top_eV": 0.0, "conduction_band_bottom_eV": 5.12}, "HSE06": {"valence_band_top_eV": -0.83, "conduction_band_bottom_eV": 5.42}}, "host_static_permittivity_in_r²SCAN_principal_values": [11.2, 11.2, 11.2], "r²SCAN": {"moments_and_shares": "within VASP's atomic spheres", "by_charge": {"+4": {"nearest_atoms_Å": {"O": [1.26, 1.29, 1.33, 2.62]}, "largest_move_of_a_host_atom_Å": 1.19, "the_cell's_moment_μB": 0, "highest_filled_orbital": {"eV": -0.11, "percent_on_the_guest": 0}, "lowest_empty_orbital": {"eV": 4.16, "percent_on_the_guest": 46}}, "+2": {"nearest_atoms_Å": {"O": [1.33, 1.34, 2.37], "Al": [2.38]}, "largest_move_of_a_host_atom_Å": 1.02, "the_cell's_moment_μB": 0, "highest_filled_orbital": {"eV": 1.03, "percent_on_the_guest": 32}, "lowest_empty_orbital": {"eV": 4.52, "percent_on_the_guest": 47}}, "+1": {"nearest_atoms_Å": {"O": [1.34, 1.44, 2.52], "Al": [1.86]}, "largest_move_of_a_host_atom_Å": 0.57, "the_cell's_moment_μB": 1, "moment_on_the_guest_μB": 0.39, "highest_filled_orbital": {"eV": 2.56, "percent_on_the_guest": 48}, "lowest_empty_orbital": {"eV": 4.62, "percent_on_the_guest": 34}}, "0": {"is_settled": false, "nearest_atoms_Å": {"O": [1.31], "Al": [1.96, 1.97], "Y": [2.56]}, "largest_move_of_a_host_atom_Å": 0.99, "the_cell's_moment_μB": 2, "moment_on_the_guest_μB": 0.66, "highest_filled_orbital": {"eV": 2.48, "percent_on_the_guest": 41}, "lowest_empty_orbital": {"eV": 3.88, "percent_on_the_guest": 40}}, "-1": {"nearest_atoms_Å": {"O": [1.4], "Al": [1.94, 2.01], "Y": [2.42]}, "largest_move_of_a_host_atom_Å": 1.58, "the_cell's_moment_μB": 1, "moment_on_the_guest_μB": 0.3, "highest_filled_orbital": {"eV": 2.44, "percent_on_the_guest": 33}, "lowest_empty_orbital": {"eV": 4.1, "percent_on_the_guest": 30}}, "-2": {"nearest_atoms_Å": {"O": [1.52], "Al": [1.88, 2.01], "Y": [2.27]}, "largest_move_of_a_host_atom_Å": 1.56, "the_cell's_moment_μB": 0, "highest_filled_orbital": {"eV": 2.87, "percent_on_the_guest": 39}, "lowest_empty_orbital": {"eV": 5.49, "percent_on_the_guest": 1}}}}, "HSE06": {"moments_and_shares": "Hirshfeld's and Voronoi's, in our DFT code", "by_charge": {"+4": {"nearest_atoms_Å": {"O": [1.25, 1.28, 1.32, 2.62]}, "largest_move_of_a_host_atom_Å": 1.19, "the_cell's_moment_μB": 0, "highest_filled_orbital": {"eV": -0.12, "percent_on_the_guest": 0}, "lowest_empty_orbital": {"eV": 5.65, "percent_on_the_guest": 39}}, "+2": {"nearest_atoms_Å": {"O": [1.31, 1.33, 2.39], "Al": [2.38]}, "largest_move_of_a_host_atom_Å": 1.02, "the_cell's_moment_μB": 0, "highest_filled_orbital": {"eV": 1.14, "percent_on_the_guest": 41}, "lowest_empty_orbital": {"eV": 5.89, "percent_on_the_guest": 46}}, "+1": {"nearest_atoms_Å": {"O": [1.34, 1.44, 2.52], "Al": [1.87]}, "largest_move_of_a_host_atom_Å": 0.58, "the_cell's_moment_μB": 1, "moment_on_the_guest_μB": 0.51, "highest_filled_orbital": {"eV": 2.95, "percent_on_the_guest": 52}, "lowest_empty_orbital": {"eV": 5.8, "percent_on_the_guest": 38}}, "0": {"nearest_atoms_Å": {"O": [1.29, 2.53], "Al": [1.92, 1.94]}, "largest_move_of_a_host_atom_Å": 0.81, "the_cell's_moment_μB": 0, "highest_filled_orbital": {"eV": 2.64, "percent_on_the_guest": 43}, "lowest_empty_orbital": {"eV": 5.08, "percent_on_the_guest": 50}}, "-1": {"nearest_atoms_Å": {"O": [1.38], "Al": [1.95, 2.01], "Y": [2.42]}, "largest_move_of_a_host_atom_Å": 1.58, "the_cell's_moment_μB": 1, "moment_on_the_guest_μB": 0.45, "highest_filled_orbital": {"eV": 2.69, "percent_on_the_guest": 48}, "lowest_empty_orbital": {"eV": 5.26, "percent_on_the_guest": 43}}, "-2": {"nearest_atoms_Å": {"O": [1.51], "Al": [1.88, 2.01], "Y": [2.27]}, "largest_move_of_a_host_atom_Å": 1.57, "the_cell's_moment_μB": 0, "highest_filled_orbital": {"eV": 3.16, "percent_on_the_guest": 53}, "lowest_empty_orbital": {"eV": 6.66, "percent_on_the_guest": 1}}}}, "DD-RSH-CAM": {"moments_and_shares": "Hirshfeld's and Voronoi's, in our DFT code", "by_charge": {"+4": {"nearest_atoms_Å": {"O": [1.24, 1.27, 1.3], "Al": [2.6]}, "largest_move_of_a_host_atom_Å": 1.18, "the_cell's_moment_μB": 0, "highest_filled_orbital": {"eV": -0.12, "percent_on_the_guest": 0}, "lowest_empty_orbital": {"eV": 7.87, "percent_on_the_guest": 31}}, "+2": {"nearest_atoms_Å": {"O": [1.29, 1.31, 2.43], "Al": [2.36]}, "largest_move_of_a_host_atom_Å": 1.04, "the_cell's_moment_μB": 0, "highest_filled_orbital": {"eV": 1.43, "percent_on_the_guest": 44}, "lowest_empty_orbital": {"eV": 8.02, "percent_on_the_guest": 39}}, "+1": {"nearest_atoms_Å": {"O": [1.33, 1.42, 2.54], "Al": [1.87]}, "largest_move_of_a_host_atom_Å": 0.63, "the_cell's_moment_μB": 1, "moment_on_the_guest_μB": 0.52, "highest_filled_orbital": {"eV": 3.44, "percent_on_the_guest": 54}, "lowest_empty_orbital": {"eV": 7.86, "percent_on_the_guest": 30}}, "0": {"nearest_atoms_Å": {"O": [1.28, 2.53], "Al": [1.93, 1.95]}, "largest_move_of_a_host_atom_Å": 0.81, "the_cell's_moment_μB": 0, "highest_filled_orbital": {"eV": 3.0, "percent_on_the_guest": 44}, "lowest_empty_orbital": {"eV": 7.1, "percent_on_the_guest": 48}}, "-1": {"nearest_atoms_Å": {"O": [1.38], "Al": [1.95, 2.01], "Y": [2.44]}, "largest_move_of_a_host_atom_Å": 1.58, "the_cell's_moment_μB": 1, "moment_on_the_guest_μB": 0.47, "highest_filled_orbital": {"percent_on_the_guest": 44}, "lowest_empty_orbital": {"eV": 7.24, "percent_on_the_guest": 42}}, "-2": {"nearest_atoms_Å": {"O": [1.5], "Al": [1.89, 2.01], "Y": [2.28]}, "largest_move_of_a_host_atom_Å": 1.57, "the_cell's_moment_μB": 0, "highest_filled_orbital": {"eV": 3.72, "percent_on_the_guest": 55}, "lowest_empty_orbital": {"eV": 8.47, "percent_on_the_guest": 1}}}}}, "structure": {"host": {"relaxed_in": "r²SCAN", "relaxed_by": "our DFT code", "cell": {"a": 12.01}, "sites": [["Y", "24c", 0.125, 0, 0.25], ["Al", "16a", 0, 0, 0], ["Al", "24d", 0.375, 0, 0.25], ["O", "96h", 0.0307, 0.0504, 0.649]], "starting_structure": "a measured one from the Crystallography Open Database"}, "defect_in_r²SCAN": {"supercell_vectors_Å": [[6.005, 6.005, -6.005], [6.005, 6.005, 6.005], [6.005, -6.005, -6.005]], "the_16_nearest_atoms_from_the_guest_by_charge_Å": {"+4": [["O", -1.08, -0.56, -0.33], ["O", 0.61, -0.24, 1.11], ["O", 0.54, 0.92, -0.8], ["O", -0.44, 2.32, 1.12], ["Al", 0.16, -2.09, 1.59], ["Al", 1.41, 2.04, 0.99], ["Al", 1.34, 0.13, -2.32], ["O", 1.05, -2.54, 0.19], ["Y", -1.91, 1.98, -0.68], ["O", 0.07, -0.94, -2.83], ["O", 2.55, -0.9, -1.6], ["Al", -1.73, -1.26, -2.31], ["O", -1.44, -1.93, 2.12], ["O", 2.98, 1.19, 0.49], ["Y", 2.92, -1.25, 0.72], ["O", -2.89, 1.14, 1.18]], "+2": [["O", -1.14, 0.48, -0.49], ["O", -0.24, -1.01, 0.85], ["O", 1.48, -1.34, -1.28], ["Al", -2.13, -0.52, 0.92], ["Y", 1.97, 1.16, -0.97], ["O", 2.52, -0.11, 0.89], ["O", 1.19, 2.34, 0.86], ["Al", 2.01, -1.9, 0.47], ["O", -1.98, 0.92, 1.85], ["Al", 1.79, 1.1, 1.99], ["Y", -1.24, 2.65, 0.56], ["Al", -1.3, 1.12, -2.58], ["O", -2.55, -1.75, -0.22], ["Al", 0.29, -1.87, -2.49], ["O", 0.55, 0.5, 3.12], ["O", 0.53, 1.63, -2.73]], "+1": [["O", -1.19, -0.34, -0.54], ["O", 0.76, 1.03, -0.68], ["Al", 0.46, -1.18, 1.37], ["O", 1.62, 0.05, 1.93], ["Y", -1.53, 2.01, -0.52], ["Al", 1.66, 0.24, -2.07], ["Al", 1.72, 1.85, 1.19], ["O", -0.07, 2.45, 1.38], ["O", 1.39, -2.4, 0.51], ["Al", -1.42, -1.15, -2.18], ["O", 0.42, -0.83, -2.69], ["O", -0.94, -1.75, 2.22], ["O", -2.54, 1.25, 1.39], ["Y", -2.8, -1.15, 0.98], ["O", -2.04, 0.69, -2.5], ["O", 2.88, -0.82, -1.4]], "0, not settled": [["O", -0.21, 0.93, 0.89], ["Al", -0.66, -0.39, -1.81], ["Al", 1.02, -0.44, 1.63], ["Y", -2.12, -0.35, 1.39], ["O", -0.02, -2.17, -1.37], ["O", 1.17, 0.04, -2.37], ["O", -2.41, -0.69, -1.08], ["O", -1.21, 1.47, -1.96], ["O", 2.1, -1.59, 0.86], ["O", -0.26, -1.02, 2.66], ["O", 1.76, 2.3, -0.42], ["Y", -0.72, 2.88, -0.11], ["O", 2.11, 0.86, 2.07], ["Al", 2.34, 1.17, -1.64], ["Al", -0.61, -3.31, -0.15], ["Y", 2.36, -1.82, -1.64]], "-1": [["O", -0.06, -1.38, -0.21], ["Al", -0.64, -1.06, 1.5], ["Al", -0.55, 0.62, -1.83], ["Y", -0.58, 1.95, 1.32], ["Y", 2.48, 0.56, -0.19], ["O", -2.38, -0.06, -1.33], ["O", 1.25, 1.2, -2.13], ["O", -0.95, 2.35, -1.11], ["O", -0.2, -1.22, -2.55], ["O", -1.26, 0.15, 2.64], ["O", 2.23, -1.86, -0.46], ["Al", 0.88, -2.33, -1.58], ["O", 1.8, 1.75, 1.69], ["O", -1.92, -2.16, 0.96], ["O", 0.63, -2.15, 2.11], ["Y", -2.04, -2.38, -1.6]], "-2": [["O", -0.11, -0.99, -1.15], ["Al", -0.68, -1.1, 1.37], ["Al", -0.71, 0.65, -1.77], ["Y", -0.63, 1.85, 1.16], ["Y", 2.32, 0.44, -0.28], ["O", 1.11, 1.11, -2.25], ["O", -1.32, 0.06, 2.54], ["O", -1.07, 2.35, -1.24], ["O", 1.71, 1.67, 1.61], ["O", -2.49, -0.11, -1.47], ["O", 2.09, -2.07, -0.55], ["O", -1.89, -2.22, 0.69], ["O", 0.54, -2.27, 1.91], ["Al", 0.82, -2.52, -1.78], ["O", 2.96, -0.77, 1.61], ["O", -3.07, 1.66, 0.83]]}}}, "notes": {"on all the methods": ["Charges from +4 to −2 were calculated, in a supercell of 80 atoms whose images lie 10.4 Å apart. There, at one mean-value k-point, away from Γ, VASP relaxed 140 defect structures with PBEsol, and then, with r²SCAN, the best at each charge that the defect held. A relaxation stops, often at its first step in the second functional, once it is predicted to gain under 4 meV more in the first or 8 meV in the second (16 after its first step), and that gain is counted. One that runs out of steps may have up to 50 meV left. The size correction (after Kumagai and Oba) uses a static permittivity of 11.2. Of the structures in PBEsol, 84 began from random places, at charges of +4, +3, +2, +1, 0, −1 and −2, and two of these came to no usable end. Where PBEsol left other forms near the best there, the lowest few were relaxed in r²SCAN too. Last, twelve in PBEsol began from the best structure of a nearby charge. That stage, with its finds carried to nearby charges, lowered the first supercell's own state by 0.05 eV at +2, 0.14 eV at −1 and 0.39 eV at −2. Since the first supercell's size can decide between close structures, one more of them, at a charge of −2, was relaxed in r²SCAN in a larger one too. No clearly lower state came of that.", "Only its likeliest places and some random ones were calculated, so a lower one may have been missed.", "A guest that takes a host atom's site, and leaves that atom between the others, can count as this defect too, but the search often misses such forms. The values aren't compared with those of the two as separate defects, which may cost less.", "At a charge of −1 and −2 it has in effect taken one O's site in the first supercell, so the atom without a site is the host's.", "Only the nearest neighbours are listed, so longer bonds may be left out.", "Every value leaves out spin–orbit coupling, which in r²SCAN hardly changes the host's gap.", "The host was relaxed with its symmetry kept. On a coarser k-mesh that both codes took, VASP's gap with the supercell's PAW files differs from our DFT code's in HSE06 by +0.012 eV (+0.2%).", "DD-RSH-CAM's share of exact exchange comes from the electronic permittivity in r²SCAN, and wasn't made self-consistent. Fitted to the screening in the random-phase approximation on r²SCAN's bands, its inverse range is 1.45 Å⁻¹.", "The search can still miss a lower structure. In 91 settled defects of a random sample, twelve further random starting structures at each charge that they held lowered the least energy at some Fermi level by over 0.1 eV in 11, in r²SCAN's first supercell. The median of those falls was 0.4 eV (17% of the gap), and the largest 1.9 eV. Counting unstable charges too, 27 of 424 states fell by over 0.1 eV. This record's values include no such further random structures.", "At a charge of +2, −1 and −2, the stage with random starts replaced the search's earlier state, for a gain of under 0.5 eV. That earlier state may not have gone on to any larger supercell or hybrid, where it could be the lower. ", "To scale any error here, 0.1 eV is 1.6% of this crystal's gap in HSE06. The tests and other runs of ours that the methods' notes cite mostly used earlier builds of the programs."], "on r²SCAN": ["Aligned by the mean electrostatic potential, HSE06's valence-band top lies 0.83 eV below r²SCAN's, and its conduction-band bottom 0.31 eV above r²SCAN's, whose gap is 5.12 eV with the supercell's settings. Unless it is said below, a deep level stays put while those edges move, so its depth changes by that edge's shift.", "With r²SCAN, VASP also relaxed the states that are stable or nearly so in a larger supercell, of 160 atoms whose images lie 12.0 Å apart, and corrected them likewise. That changed their energies by −0.12 eV at +4, −0.09 eV at +3, −0.06 eV at +2, −0.04 eV at +1, −0.06 eV at 0, −0.08 eV at −1 and −0.07 eV at −2. The results include those changes, while the structures and the relaxation that follows a capture are the first cell's. Any other charge takes the change of the nearest one that was repeated. Counting from the valence-band top, the first cell alone gave (+4/+2) at 2.63 eV; (+2/+1) at 3.37 eV; (+1/0) at 3.96 eV; (0/−1) at 4.20 eV; (−1/−2) at 4.83 eV.", "The level (+4/+2) takes more than one electron at once (negative U), and there the charge +3 lies 0.22 eV higher.", "At a charge of +2, it has 2 O at 1.33 Å, and one Al atom has moved 1.0 Å away from it. At a charge of +1, with one unpaired electron and 62% of the atoms' spin on one C, it has 2 O at 1.34 to 1.44 Å. At a charge of +4, it has 3 O at 1.26 to 1.33 Å, and one Al atom has moved 1.2 Å away from it. At a charge of 0, with two unpaired electrons and 73% of the atoms' spin on one C and one O, it has 1 O at 1.31 Å, and one O atom has moved 1.0 Å away from it. At a charge of −1, with one unpaired electron and 67% of the atoms' spin on one C and one O, it has 1 O at 1.40 Å, and one O atom has moved 1.6 Å away from it.", "At a charge of +4 the defect can capture an electron from the conduction-band bottom, which frees 3.38 eV. The atoms then move, by 2.0 amu^½ Å in mass-weighted distance, and give 1.83 eV to phonons, so the emission peaks at 1.55 eV. Of that relaxation, 0.43 eV is the correction for the cell's size, mostly for the ions' polarisation beyond it. The motion and its forces are only those within the cell. The two states' parabolas cross 0.33 eV up, which is the classical barrier to capture without light. Any error in HSE06's gap passes into these energies. This capture is at the level (+4/+3), 2.88 eV above the valence-band top and 3.38 eV below the conduction-band bottom. That isn't among the levels above, since the state at a charge of +3 misses being stable by 0.22 eV where it comes nearest. In that state, with one unpaired electron and 58% of the atoms' spin on one C, it has 3 O at 1.33 to 1.44 Å, and one Al atom has moved 1.1 Å away from it. With the atoms held, the captured electron's level lies near its band as the supercell's own run has that, which needn't be at the edge from which these energies count. So it may be mixed with that band's states, which would weaken the forces, and the phonons' energy, the Huang–Rhys factor and any emission's width aren't settled. The electron is taken from its band's edge, though by this method it first traps itself in this crystal, by perhaps 0.25 eV, which would lower the zero-phonon line by as much. In our tests of an earlier version of this method in GaN, emission peaks were 0.15 to 0.9 eV too low, or 4 to 26% of its gap.", "The spin isn't settled, since in the first supercell, with no unpaired electrons the charge of 0 lies only about 0.04 eV higher than with two.", "With the Fermi level less than 1.36 eV above the valence-band top its energy is below zero, so it would form until it had pushed the Fermi level back.", "The size correction reaches 3.2 eV in the first supercell, so the energy at a charge of +4 and +3 is less sure. The charge 0 is stable by only 0.12 eV, which is within this method's error, so it may not be stable at all. Its structure at a charge of −2 isn't described here, and may differ by bonds that are broken or made. HSE06 often makes so wide a gap too narrow, by a few tenths of an eV or, in the widest, by over 2 eV, so levels may lie further from one edge or both than is given, and one just inside the true gap may be missed. The edges' error also passes into the formation energies of charged states, and of those with a shallow or localised carrier.", "The chemical potentials rest on energies at 0 K in r²SCAN, by our DFT code, of the elements, the host and any competing phases, each relaxed within its symmetry and searched for lower magnetic states in small cells. Those phases were picked from lists of known and predicted crystals by earlier calculations and learned potentials' estimates, so one may have been missed. Unmeasured cells that seem to be only the host with a little of the guest weren't counted."], "on HSE06": ["Our DFT code then relaxed the perfect cell and eight of the defect's structures in HSE06, on the same lattice. The perfect cell's atoms moved by up to 0.01 Å, which gained 0.02 eV, and the defect's structures were given the same moves beforehand. The valence-band top and the gap of 6.28 eV are HSE06's by our DFT code for the crystal's own cell, whose atoms were relaxed likewise, but on a k-mesh and with its symmetry kept. That widened the gap by 0.03 eV.", "At each structure's end our DFT code searched for a lower electronic state, with the net spin free. The atoms were held in that search, so it can miss a state that is lower only once they have moved. For the states that count it found none more than 0.03 eV lower.", "With r²SCAN, VASP also relaxed the states that are stable or nearly so in a larger supercell, of 160 atoms whose images lie 12.0 Å apart, and corrected them likewise. That changed their energies by −0.12 eV at +4, −0.09 eV at +3, −0.06 eV at +2, −0.04 eV at +1, −0.06 eV at 0, −0.08 eV at −1 and −0.07 eV at −2. HSE06 wasn't run in that cell, and its energies at those charges are given the same changes. Any other charge takes the change of the nearest one that was repeated.", "As the Fermi level rises through the gap, the defect's charge goes from +4 to +2, then +1, then 0, then −1, then −2. (+4/+2) lies 2.84 eV above the valence-band top and 3.45 eV below the conduction-band bottom. It takes more than one electron at once (negative U), and there the charge +3 lies 0.32 eV higher. (+2/+1) lies 3.54 eV above the valence-band top and 2.75 eV below the conduction-band bottom. (+1/0) lies 4.03 eV above the valence-band top and 2.25 eV below the conduction-band bottom. (0/−1) lies 4.28 eV above the valence-band top and 2.01 eV below the conduction-band bottom. (−1/−2) lies 4.78 eV above the valence-band top and 1.50 eV below the conduction-band bottom.", "Counting from the valence-band top, the study from r²SCAN's energies, in HSE06's gap of 6.25 eV on r²SCAN's structure, has (+4/+2) at 2.66 eV; (+2/+1) at 3.39 eV; (+1/0) at 3.95 eV; (0/−1) at 4.18 eV; (−1/−2) at 4.84 eV.", "At a charge of +2, it has 2 O at 1.32 Å, and one Al atom has moved 1.0 Å away from it. At a charge of +1, with one unpaired electron and 51% of the atoms' spin on one C, it has 2 O at 1.34 to 1.44 Å. At a charge of +4, it has 3 O at 1.25 to 1.32 Å, and one Al atom has moved 1.2 Å away from it. At a charge of 0, it has 1 O at 1.29 Å, and one O atom has moved 0.8 Å away from it. At a charge of −1, with one unpaired electron and 64% of the atoms' spin on one C and one O, it has 1 O at 1.38 Å, and one O atom has moved 1.6 Å away from it.", "The defect's own relaxation in HSE06 gained 0.04 eV at +4, 0.03 eV at +3, 0.03 eV at +2, 0.02 eV at +1, 0.02 eV at 0, 0.01 eV at −1 and 0.01 eV at −2.", "The following capture's numbers are only for information, and aren't settled, since one of its two states isn't counted as stable. At a charge of +3 the defect can capture a hole from the valence-band top, which frees 3.16 eV. The atoms then move, by 2.1 amu^½ Å in mass-weighted distance, and give 2.49 eV to phonons, so the emission peaks at 0.67 eV. Of that relaxation, 0.43 eV is the correction for the cell's size, mostly for the ions' polarisation beyond it. The motion and its forces are only those within the cell. By the forces that set off that motion, the phonons' mean energy is 94 meV, and so the Huang–Rhys factor is 26. That makes the band 1.14 eV wide at half its height in the cold, and 1.17 eV at 300 K. The two states' parabolas cross 0.04 eV up, which is the classical barrier to capture without light. Any error in HSE06's gap passes into these energies. This capture is at the level (+4/+3), 3.16 eV above the valence-band top and 3.13 eV below the conduction-band bottom. That isn't among the levels above, since the state at a charge of +3 misses being stable by 0.32 eV where it comes nearest. In that state, with one unpaired electron and 48% of the atoms' spin on one C, it has 3 O at 1.33 to 1.43 Å, and one Al atom has moved 1.1 Å away from it.", "HSE06 often makes so wide a gap too narrow, by a few tenths of an eV or, in the widest, by over 2 eV, so levels may lie further from one edge or both than is given, and one just inside the true gap may be missed."], "on DD-RSH-CAM": ["Our DFT code then relaxed the perfect cell and eight of the defect's structures in DD-RSH-CAM, on the same lattice. The perfect cell's atoms moved by up to 0.02 Å, which gained 0.08 eV, and the defect's structures were given the same moves beforehand. The valence-band top and the gap of 8.08 eV are DD-RSH-CAM's by our DFT code for the crystal's own cell, whose atoms were relaxed likewise, but on a k-mesh and with its symmetry kept. That widened the gap by 0.01 eV. DD-RSH-CAM's share of exact exchange falls from 100% at short range to 29% at long range, which is the inverse of the crystal's electronic permittivity, and is half way between at 0.3 Å.", "At each structure's end our DFT code searched for a lower electronic state, with the net spin free. The atoms were held in that search, so it can miss a state that is lower only once they have moved. For the states that count it found none more than 0.03 eV lower.", "With r²SCAN, VASP also relaxed the states that are stable or nearly so in a larger supercell, of 160 atoms whose images lie 12.0 Å apart, and corrected them likewise. That changed their energies by −0.12 eV at +4, −0.09 eV at +3, −0.06 eV at +2, −0.04 eV at +1, −0.06 eV at 0, −0.08 eV at −1 and −0.07 eV at −2. DD-RSH-CAM wasn't run in that cell, and its energies at those charges are given the same changes. Any other charge takes the change of the nearest one that was repeated.", "As the Fermi level rises through the gap, the defect's charge goes from +4 to +2, then +1, then 0, then −1, then −2. (+4/+2) lies 4.16 eV above the valence-band top and 3.92 eV below the conduction-band bottom. It takes more than one electron at once (negative U), and there the charge +3 lies 0.36 eV higher. (+2/+1) lies 4.74 eV above the valence-band top and 3.34 eV below the conduction-band bottom. (+1/0) lies 5.32 eV above the valence-band top and 2.76 eV below the conduction-band bottom. (0/−1) lies 5.60 eV above the valence-band top and 2.48 eV below the conduction-band bottom. (−1/−2) lies 6.08 eV above the valence-band top and 2.00 eV below the conduction-band bottom.", "Counting from the valence-band top, the study from r²SCAN's energies, in HSE06's gap of 6.3 eV, has (+4/+2) at 2.66 eV; (+2/+1) at 3.39 eV; (+1/0) at 3.95 eV; (0/−1) at 4.18 eV; (−1/−2) at 4.84 eV. That puts (+4/+2) 3.59 eV, (+2/+1) 2.87 eV, (+1/0) 2.31 eV, (0/−1) 2.08 eV and (−1/−2) 1.41 eV below HSE06's conduction-band bottom.", "At a charge of +2, it has 2 O at 1.30 Å, and one Al atom has moved 1.0 Å away from it. At a charge of +1, with one unpaired electron and 52% of the atoms' spin on one C, it has 2 O at 1.33 to 1.42 Å. At a charge of +4, it has 3 O at 1.24 to 1.30 Å, and one Al atom has moved 1.2 Å away from it. At a charge of 0, it has 1 O at 1.28 Å, and one O atom has moved 0.8 Å away from it. At a charge of −1, with one unpaired electron and 47% of the atoms' spin on one C, it has 1 O at 1.38 Å, and one O atom has moved 1.6 Å away from it.", "The defect's own relaxation in DD-RSH-CAM gained 0.19 eV at +4, 0.12 eV at +3, 0.12 eV at +2, 0.09 eV at +1, 0.04 eV at 0, 0.03 eV at −1 and 0.03 eV at −2.", "The following capture's numbers are only for information, and aren't settled, since one of its two states isn't counted as stable. At a charge of +3 the defect can capture an electron from the conduction-band bottom, which frees 4.28 eV. Its luminescence isn't settled, since in one parabola the forces would account for under half of the relaxation within the cell (as where a bond forms or breaks, or more rarely where one k-point sets the two states' unlike orientations apart in energy), so these numbers are only for information. Of that relaxation, 0.36 eV is the correction for the cell's size, mostly for the ions' polarisation beyond it. The motion and its forces are only those within the cell. By the forces that set off that motion, the phonons' mean energy is 70 meV, and so the Huang–Rhys factor is 44. That makes the band 1.09 eV wide at half its height in the cold, and 1.17 eV at 300 K. The two states' parabolas cross 0.11 eV up, which is the classical barrier to capture without light. Any error in DD-RSH-CAM's gap passes into these energies. This capture is at the level (+3/+2), 3.80 eV above the valence-band top and 4.28 eV below the conduction-band bottom. That isn't among the levels above, since the state at a charge of +3 misses being stable by 0.36 eV where it comes nearest. In that state, with one unpaired electron and 50% of the atoms' spin on one C, it has 3 O at 1.32 to 1.40 Å, and one Al atom has moved 1.1 Å away from it.", "In our tests on oxides of Zn, Cd or main-group metals, DD-RSH-CAM's gap was usually wider than the measured one, in nine of them by 0.7 eV on average. So this gap may be too wide, and levels may lie nearer one edge or both than is given."]}, "run_times": ["HSE06 single point, with a search for lower states, in our DFT code (80 atoms): 19 s on one H200.", "HSE06 relaxation, with a search for lower states, in our DFT code (80 atoms): 14 s on one H100.", "HSE06 band edges of the host in our DFT code (80 atoms): 66 s on 16 vCPUs (AMD EPYC).", "HSE06 relaxation of the host's own cell in our DFT code (80 atoms): 94 s on 8 vCPUs (AMD EPYC).", "HSE06 band edges of the host in our DFT code (80 atoms): 434 s on 8 vCPUs (Intel Xeon).", "HSE06 relaxation, with a search for lower states, in our DFT code, 8 runs (81 atoms): 353 to 2,156 s each on 8 vCPUs (AMD EPYC).", "DD-RSH-CAM single point, with a search for lower states, in our DFT code (80 atoms): 29 s on one H200.", "DD-RSH-CAM relaxation, with a search for lower states, in our DFT code (80 atoms): 17 s on one H200.", "DD-RSH-CAM band edges of the host in our DFT code (80 atoms): 80 s on 16 vCPUs (AMD EPYC).", "DD-RSH-CAM relaxation of the host's own cell in our DFT code (80 atoms): 570 s on 8 vCPUs (Intel Xeon).", "DD-RSH-CAM band edges of the host in our DFT code (80 atoms): 540 s on 8 vCPUs (Intel Xeon).", "DD-RSH-CAM relaxation, with a search for lower states, in our DFT code, 9 runs (81 atoms): 749 to 2,401 s each on 8 vCPUs (AMD EPYC, Intel Xeon).", "HSE06 single point, with a search for lower states, in our DFT code (81 atoms): 202 s on 8 vCPUs (Intel Xeon).", "DD-RSH-CAM single point, with a search for lower states, in our DFT code (81 atoms): 191 s on 8 vCPUs (AMD EPYC).", "HSE06 single point of a reference in our DFT code (4 atoms): 24 s on 8 vCPUs (AMD EPYC).", "r²SCAN single point, with a search for lower states, in our DFT code, 7 runs (80 to 81 atoms): 51 to 235 s each on 8 vCPUs (AMD EPYC, Intel Xeon).", "r²SCAN single point of a reference in our DFT code (4 atoms): 4 s on 8 vCPUs (AMD EPYC).", "G₀W₀ of the host in our DFT code (80 atoms): 156 s on 16 vCPUs (Intel Xeon).", "G₀W₀ of a doped supercell in our DFT code, 3 runs (81 atoms): 41 to 49 s each on 16 vCPUs (AMD EPYC, Intel Xeon)."]}